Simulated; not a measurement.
{"formula": "K2Cd(CO3)2", "space_group": "R-3m", "property": "Bader charges", "method": {"name": "r²SCAN, with Bader's analysis of the density", "program": "our DFT code", "known_error": "In our tests on over 100 crystals, our DFT code's and VASP's mean charges of an element differed by 0.01 e in the median, and by about 0.3 e at most, in perchlorates, where our DFT code's match a calculation with all the electrons."}, "notes": ["A Bader charge is not an oxidation state: in a salt it's usually smaller, and in an alloy it also counts how the atoms share the space.", "Our own script averages the atoms' charges, and gives any maximum of the density on a bond between two like atoms of a non-metal or metalloid to those atoms.", "The remaining notes are on the crystal's structure and ground state.", "The gap in r²SCAN is typically 20 to 30% too narrow, by our tests."], "structure": {"cell": {"a": 5.312, "c": 17.951}, "sites": [["K", "6c", 0, 0, 0.2083], ["Cd", "3a", 0, 0, 0], ["C", "6c", 0, 0, 0.4114], ["O", "18h", 0.1401, 0.8599, 0.587]], "relaxed_in": "r²SCAN", "starting_structure": "a calculated one, made by putting other elements into a structure from the Materials Project or the Crystallography Open Database and relaxing it with the learned potential PET-OMat"}, "values": {"mean_charges_e": {"K": 0.87, "Cd": 1.47, "C": 2.35, "O": -1.32}, "mean_basin_volumes_Å3": {"K": 18.0, "Cd": 14.3, "C": 3.4, "O": 14.9}}, "ground_state": {"method": "r²SCAN", "program": "our DFT code", "energy_above_hull_meV_per_atom": 0, "magnetic_order": "none"}, "run_times": {"this_property": ["Our DFT code, r²SCAN single point with Bader charges (11 atoms, 245 k-points): 6 s on 4 vCPUs (AMD EPYC)."]}}